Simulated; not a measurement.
{"property": "core-level binding energies and their shifts (XPS)", "surface": "bare monoclinic HfO₂(001)", "species": "InMe3 (trimethylindium), adsorbed whole. 1 of its C is bonded to 1 Hf of the surface; its In is bonded to 1 O of the surface.", "structure_from": "r²SCAN+rVV10 in our DFT code relaxed it, after a search with a learned potential. It's the lowest structure found in which the adsorbate stays whole, and its reactions, which may lead lower, weren't searched for. In that functional it lies at -1.69 eV from the clean slab and the free adsorbate.", "series": ["Core levels after adsorption of the compounds MMe3 on bare monoclinic HfO₂(001), changing the central atom M", "Core levels after adsorption of InMe3 on bare HfO₂, changing its form and face", "Core levels after adsorption of InMe3 on monoclinic HfO₂(001), changing how the surface is ended"], "slab": "The slab was cut from the bulk crystal, with 4 trilayers, of which the lowest is held. Its back is bare and relaxed. Here its cell has 64 O, 32 Hf, In, 3 C and 9 H in all, on 1.06 nm², which makes 0.95 of the added species per nm². The clean face is metastable, as a rearranged form of a slab of 96 atoms lies about 0.4 eV lower in r²SCAN+rVV10.", "definition": "A binding energy is the energy that takes one electron out of that atom's core shell, with the other electrons relaxed and the nuclei held, as in the main line of an X-ray photoelectron spectrum (XPS). It counts from the clean face's vacuum level, with the substrate's own lines held where they are on the clean face, as spectra are aligned in practice. A measured spectrum counts from the sample's Fermi level, and so lies several eV lower, so it's the distances between the lines here, the substrate's included, that compare with one. A shift is this line less the other, so that a positive one is a higher binding energy. Its initial-state part is the change in the depth of the shell's Kohn–Sham level without a hole, and its final-state part is the rest, which is negative where the hole is better screened. Satellites, multiplets and vibrations are left out.", "method": "Plane-wave PAW DFT in VASP 6.6.1, in r²SCAN, HSE06 and PBEsol, all on that one structure, with a cutoff of 450 eV, real-space projectors, Gaussian smearing of 0.05 eV, the Γ point, and the Coulomb kernel cut off across the vacuum. The PAW files are O, Hf_sv_GW, In_d, C and H. Each energy is the difference of two self-consistent total energies, with and without the hole (ΔSCF). The hole is spherical and has no spin, and the rest of the core is frozen. The runs have no spin. The electron leaves the slab. Our own classical correction turns the thin slab, with a hole in every cell, into a thick solid with one hole. It treats the hole as a charge in a layered dielectric (after Komsa and Pasquarello, Phys. Rev. Lett. 110, 095505, 2013), whose permittivity is the slab's own answer to a field in r²SCAN. With a hole the bands' fillings are held, with few or no empty bands, so VASP's warnings of too few bands and of their order are expected. The energy is minimised until a step gains under 3 meV, or for at most 16 steps (twice, if those still gain over 30), in PBEsol from the ground state's orbitals, and then in each other functional from the last one's. That aims at the state which grows out of the ground state, though where the hole pulls an empty level down, electrons can drift into it. Charges are Bader's, from critic2, and count the hole's own. They're only a rough guide to a shift, since a hole makes its atom's basin swell, and the border between two atoms of one element moves easily. So a species' gain of Bader electrons overstates what the hole draws from the slab, most of all where its atom is bonded to the surface. A bond here is a distance within about 0.4 Å of the sum of two covalent radii.", "scale": "The calculation gives only differences, so each functional is made to match one measured line of each element, which no shift depends on: In 3d5/2 at 443.9 eV from the Fermi level in indium (as given by the X-Ray Data Booklet), with HSE06 made to match r²SCAN on InMe3 gas instead; C 1s at 290.84 eV in CH4 gas (as given by Wang and Chong, 2025); Hf 4f7/2 at 14.2 eV from the Fermi level in hafnium (as given by the X-Ray Data Booklet), with HSE06 made to match r²SCAN on HfCl4 gas instead; O 1s at 539.9 eV in H2O gas (as given by Ozaki et al., 2016). ", "known_errors": "Our lab check was on OH, water and small molecules on oxides, half of them on TiO₂. r²SCAN missed 14 measured shifts between two lines of one element in one sample by 0.30 eV on average, or 11% of their mean size (HSE06 by 0.31 eV and PBEsol by 0.29 eV), and by 1.1 at most, and had the right sign in 14 of the 14 of 0.2 eV or more. It missed 4 distances between lines of unlike elements by 0.34 eV on average, or 0.16% (HSE06 by 0.26 eV and PBEsol by 0.53 eV), and by 0.5 at most. That met our own marks. It had no case like this one, with such a species on this sort of substrate, so these values' errors may be larger. A transition metal's own line in a compound is less sure: r²SCAN missed 6 measured shifts of Ti, Cr, Fe and Co between gases by 0.45 eV on average, or 18% (HSE06 by 0.30 eV). The scale of In and Hf is set in a metallic crystal, and carries over to other materials less well. On such scales r²SCAN's binding energies of gases were off from measurements by -0.1 to +0.1 eV for Sn, -1.2 to -0.3 eV for Ti, -1.1 to -0.3 eV for Cr, +0.3 to +0.4 eV for Fe and +0.2 to +0.9 eV for Co (at most 0.3%), and no other element was tested. A distance between such a line and another element's has that error too, and shifts between like compounds should be surer. On the molecules by which we chose the PAW files, r²SCAN's shifts differed on average from those of all-electron PySCF, whose whole core relaxes, by 0.04 eV for In (2%; 3 molecules; 0.08 eV in the final-state part alone), 0.05 eV for C (1%; 10 molecules; 0.03 eV in the final-state part alone), 0.04 eV for Hf (2%; 3 molecules; 0.25 eV in the final-state part alone) and 0.03 eV for O (2%; 8 molecules; 0.05 eV in the final-state part alone). In tests on a few insulators and semiconductors, a line moved by 0.03 eV on average and 0.16 at most with the holes twice as far apart, at the same coverage (21 holes, in PBEsol); by 0.03 eV on average and 0.10 at most with a thicker slab (9 holes, in PBEsol); by 0.01 eV on average and 0.08 at most with a finer k-mesh (15 holes, in PBEsol); by 0.03 eV on average and 0.13 at most with a cutoff of 600 eV and exact projectors (9 holes, in r²SCAN). Between our thin slabs of one compound, the distance of the substrate's own lines from each other varies by up to about 0.4 eV (0.7 in SrTiO₃). No shift of a surface species from a free molecule was checked against measurements, and such a one also has the error of the face's vacuum level. The lines are for this coverage, and include the field of the species in the other cells. In three PBEsol tests outside metals, a quarter of the coverage moved a line by 0.14 to 0.37 eV, or 14 to 27% of the species' change to the vacuum level. A line also depends on its structure: bonds 0.02 Å shorter moved one molecule's Hf 4f by 0.22 eV.", "substrate": {"about": "Its own lines are of a hole on one atom near the clean slab's middle, which is only 5 Å under its outermost atoms, moved by their initial-state shifts to the mean of that element's atoms there.", "binding_energy_eV": {"Hf 4f7/2": {"r²SCAN": 22.11, "HSE06": 22.1, "PBEsol": 21.76}, "O 1s": {"r²SCAN": 536.05, "HSE06": 536.04, "PBEsol": 536.18}}, "standard_deviation_of_those_atoms'_levels_in_r²SCAN_eV": {"Hf": 0.02, "O": 0.19}, "electronic_permittivity_in_the_slab's_middle_in_r²SCAN": 4.2, "change_of_the_vacuum_level_from_the_clean_face's_in_r²SCAN_eV": -0.65}, "lines": [{"line": "In 3d5/2", "atom": "In1", "which_is": "In in InMe3, bonded to 3 C, and to O of the surface", "atoms_like_it_with_itself": 1, "bond_lengths_ang": {"C": [2.15, 2.15, 2.48], "surface O": [2.14]}, "height_over_the_clean_face's_outermost_heavy_atom_ang": 2.1, "binding_energy_eV": {"r²SCAN": 450.2, "HSE06": 450.23, "PBEsol": 450.12}, "shifts": [{"from": "free InMe3's In bonded to 3 C", "eV": {"r²SCAN": -0.29, "HSE06": -0.27, "PBEsol": -0.38}, "initial-state_part_in_r²SCAN_eV": 0.86, "final-state_part_in_r²SCAN_eV": -1.15}], "in_r²SCAN": {"bader_charge_without_and_with_the_hole_e": [1.34, 1.73], "species'_gain_of_bader_electrons_with_the_hole": 0.19, "correction_for_the_hole's_images_already_included_eV": 3.42}}, {"line": "C 1s", "atom": "C2", "which_is": "C in InMe3, bonded to 3 H and In, and to Hf of the surface", "atoms_like_it_with_itself": 1, "bond_lengths_ang": {"H": [1.09, 1.1, 1.1], "In": [2.48], "surface Hf": [2.38]}, "height_over_the_clean_face's_outermost_heavy_atom_ang": 1.4, "binding_energy_eV": {"r²SCAN": 288.93, "HSE06": 289.01, "PBEsol": 289.0}, "shifts": [{"from": "free InMe3's C bonded to 3 H and In", "eV": {"r²SCAN": -0.42, "HSE06": -0.38, "PBEsol": -0.47}, "initial-state_part_in_r²SCAN_eV": 0.83, "final-state_part_in_r²SCAN_eV": -1.25}], "in_r²SCAN": {"bader_charge_without_and_with_the_hole_e": [-0.57, -1.32], "species'_gain_of_bader_electrons_with_the_hole": 0.24, "correction_for_the_hole's_images_already_included_eV": 3.29}}, {"line": "C 1s", "atom": "C3", "which_is": "C in InMe3, bonded to 3 H and In", "atoms_like_it_with_itself": 2, "bond_lengths_ang": {"H": [1.09, 1.09, 1.09], "In": [2.15]}, "height_over_the_clean_face's_outermost_heavy_atom_ang": 2.8, "binding_energy_eV": {"r²SCAN": 289.32, "HSE06": 289.38, "PBEsol": 289.38}, "shifts": [{"from": "free InMe3's C bonded to 3 H and In", "eV": {"r²SCAN": -0.03, "HSE06": -0.01, "PBEsol": -0.1}, "initial-state_part_in_r²SCAN_eV": 0.95, "final-state_part_in_r²SCAN_eV": -0.98}], "in_r²SCAN": {"bader_charge_without_and_with_the_hole_e": [-0.4, -1.22], "species'_gain_of_bader_electrons_with_the_hole": 0.13, "correction_for_the_hole's_images_already_included_eV": 3.56}}, {"line": "Hf 4f7/2", "atom": "Hf4", "which_is": "surface Hf bonded to 5 O, and to C of the species", "atoms_like_it_with_itself": 1, "bond_lengths_ang": {"O": [2.01, 2.02, 2.05, 2.17, 2.58], "species C": [2.38]}, "height_over_the_clean_face's_outermost_heavy_atom_ang": -0.7, "binding_energy_eV": {"r²SCAN": 22.13, "HSE06": 22.12, "PBEsol": 21.78}, "shifts": [{"from": "the substrate's own line", "eV": {"r²SCAN": 0.02, "HSE06": 0.02, "PBEsol": 0.02}, "initial-state_part_in_r²SCAN_eV": -0.02, "final-state_part_in_r²SCAN_eV": 0.04}], "in_r²SCAN": {"bader_charge_without_and_with_the_hole_e": [2.56, 2.63], "correction_for_the_hole's_images_already_included_eV": 3.04}}, {"line": "O 1s", "atom": "O5", "which_is": "surface O bonded to 2 Hf, and to In of the species", "atoms_like_it_with_itself": 1, "bond_lengths_ang": {"Hf": [2.02, 2.17], "species In": [2.14]}, "height_over_the_clean_face's_outermost_heavy_atom_ang": 0.0, "binding_energy_eV": {"r²SCAN": 535.53, "HSE06": 535.5, "PBEsol": 535.64}, "shifts": [{"from": "the substrate's own line", "eV": {"r²SCAN": -0.51, "HSE06": -0.54, "PBEsol": -0.54}, "initial-state_part_in_r²SCAN_eV": -0.46, "final-state_part_in_r²SCAN_eV": -0.05}], "in_r²SCAN": {"bader_charge_without_and_with_the_hole_e": [-1.32, -0.8], "correction_for_the_hole's_images_already_included_eV": 3.12}}], "agreement_of_the_functionals": {"shifts_whose_sign_they_agree_on": 3, "shifts_whose_sign_they_disagree_on": 0, "other_shifts_within_0.1_eV_of_zero_in_one_or_more": 2, "their_mean_span": "0.06 eV, or 25% of the shifts' mean size"}, "clean_face's_top_atoms'_binding_energies_in_r²SCAN_eV": ["O bonded to 2 Hf, 0.3 Å deep: 535.15", "Hf bonded to 5 O, 0.9 Å deep: 22.14", "Hf bonded to 6 O, 1.1 Å deep: 21.97", "O bonded to 3 Hf, 1.7 Å deep: 536.33", "O bonded to 4 Hf, 2.0 Å deep: 536.36", "O bonded to 4 Hf, 2.6 Å deep: 536.13"], "structure": {"about": "In Å, with z along the outward normal. The atoms with lines are numbered, and the rest of the species and the slab's nearest atoms follow.", "cell_ang": [[10.179, 0.0, 0.0], [0.0, 10.368, 0.0], [0.0, 0.0, 24.0]], "atoms": ["In1 0.00 0.00 0.00", "C2 0.83 -2.23 -0.67", "C3 1.85 0.82 0.71", "Hf4 1.32 -1.27 -2.80", "O5 0.04 0.34 -2.11", "C -2.10 -0.23 0.38", "H -2.64 0.55 -0.16", "H -2.36 -0.15 1.43", "H -2.40 -1.20 0.00", "H -0.03 -2.39 -0.01", "H 1.74 -2.29 -0.07", "H 0.84 -3.20 -1.21", "H 2.67 0.39 0.14", "H 1.86 1.90 0.56", "H 2.01 0.61 1.77", "O 2.42 0.16 -3.68", "O 0.47 -2.64 -4.01", "Hf -1.18 1.45 -3.29", "O 3.02 -2.37 -2.46", "O -0.05 -5.08 -2.09", "O 0.02 -0.09 -4.68", "O -2.36 -2.37 -2.36", "Hf -1.16 -3.73 -3.19", "O 0.39 2.56 -4.16", "O -2.32 2.79 -2.36", "O -2.66 0.17 -3.75", "O 2.70 2.80 -2.34", "O -5.12 0.18 -2.08", "Hf -3.91 -1.11 -2.99", "O 3.23 -3.04 -5.14", "O 2.48 -5.02 -3.74", "Hf 1.55 0.97 -5.53"]}, "run_times": ["the ground state of a slab in VASP, in PBEsol and then r²SCAN and then HSE06, with its answer to a field (109 atoms): 2,879 s on 16 vCPUs (AMD EPYC).", "a core hole of a slab in VASP, in PBEsol and then r²SCAN and then HSE06, 5 runs (109 atoms): 932 to 1,160 s each on 16 vCPUs (Intel Xeon)."]}